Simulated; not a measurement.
{"formula": "MnFeGe", "space_group": "P-3m1", "property": "vacancy", "of": {"defect": "Ge vacancy", "charge": 0}, "method": {"name": "r²SCAN supercell, relaxed in a fixed cell", "program": "dft", "known_error": "In 25 pure metals the vacancy's energy was 0.3 eV from the measured one on average and up to 1.1 eV off; no alloy or metallic compound was checked, and of magnetic compounds only two oxides, whose O vacancies were 0.3 and 0.9 eV too high."}, "notes": ["It is in a ferrimagnetic supercell of 72 atoms that repeats every 9.8 Å.", "In the compound the chemical potential of Ge is at most its element's, and wherever it is lower, the vacancy costs less by as much.", "The remaining notes are on the crystal's structure and ground state.", "r²SCAN puts the magnetic metals Cr, Fe and Co too low in energy beside many of their compounds, so one that has been made can seem unstable, most of all where that element is among its competing phases.", "r²SCAN can give a metal moments that are too large, or that the real one lacks, and can choose the wrong order.", "r²SCAN's large moments on Mn made several metals' volumes over 5% too large in our tests."], "caution": "Some of these results are doubtful; see the notes after them.", "values": {"formation_energy_with_its_atom_put_in_its_element_eV": 1.79, "the_same_with_no_atom_moved_eV": 2.22, "element_as": "Ge (space group Fd-3m)", "change_of_net_moment_muB": 1.6}, "structure": {"cell": {"a": 4.132, "c": 5.325}, "sites": [["Mn", "1a", 0, 0, 0], ["Mn", "1b", 0, 0, 0.5], ["Fe", "2d", "1/3", "2/3", 0.2014], ["Ge", "2d", "1/3", "2/3", 0.7387]], "relaxed_in": "r²SCAN", "starting_structure": "a calculated one from the Open Quantum Materials Database"}, "ground_state": {"method": "r²SCAN", "program": "dft", "energy_above_hull_meV_per_atom": 97, "magnetic_order": "ferrimagnetic"}, "notes_on_the_results": {"notes": ["Relaxing moves the nearest atoms: 5 Fe by between 0.34 Å inwards and 0.06 Å outwards; 6 Mn by 0.03 Å outwards on average.", "A learned potential (PET-OMat) finds the crystal itself ready to distort, which may be its own error, so DFT started from the undistorted crystal. Other minima weren't looked for, and one may be lower.", "The remaining notes are on the crystal's structure and ground state.", "The crystal's relaxation began in space group P6_3/mmc with 6 atoms in the primitive cell, and didn't keep that symmetry.", "The crystal lies 97 meV per atom above another structure of this formula, one built by analogy with a form of MnNiGe, in space group Pnma.", "Against the structure on which the magnetic orders were first compared, the lowest one's relaxation strains the crystal by up to 1.3% and shifts atoms by up to 0.26 Å."]}, "run_times": {"this_property": ["The learned potential PET-OMat, relaxations of a supercell with a vacancy (71 atoms, 1 defect position): 1.8 min on 16 vCPUs (AMD EPYC).", "r²SCAN relaxation in a fixed cell, 2 runs (3×3×3 k-mesh, spin-polarised): 2.8 min (72 atoms, 5 steps) and 4.2 min (71 atoms, 6 steps) on 16 vCPUs (AMD EPYC).", "r²SCAN single point, 3 runs (spin-polarised): from 42 s (6 atoms, 1,920 k-points) to 7.7 min (71 atoms, 160 k-points) on 16 vCPUs (AMD EPYC), summing to 10 min.", "r²SCAN single point (6 atoms, 324 k-points, spin-polarised): 13 s on 4 vCPUs (AMD EPYC).", "Together these used 5.1 vCPU-hours.", "Its runs, timed or not, include those on the perfect crystal, but not any shared ones behind its element's energy."]}}